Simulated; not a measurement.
{"material": "amorphous SiO₂/largely crystalline HfO₂ with an oxide layer of 75% W and 25% Ce", "family": "dipole layers between amorphous silica and largely crystalline hafnia", "design": {"dopant": "W", "codopant": "Ce", "share": 25}, "added_cations_1e14_per_cm2": {"Ce": 1.81, "W": 5.44}, "method": "Learned potentials made this structure. NEP89 quenched the two films, and PET-MAD relaxed them, and then, with every mass set to 25 u, melted the middle of the stack at 5000 K, held it at 3200 K for 4.5 ps, cooled it to 1400 K in 9 ps and then to 100 K, and relaxed it. r²SCAN at 500 eV (PAW, Γ point, dipole correction) then relaxed it for up to 12 steps, towards 0.12 eV/Å. Atoms tagged 0 stayed where the potentials put them, and those tagged 2 moved as one body. The undoped stacks' and crystalline oxides' values were calculated beforehand in the DFT code, with the same PAW files. A threshold shift is the vacuum step of a blank, which is the same stack with a layer of HfO₂, less this stack's.", "check_against_measurements": "This method missed its check: for six elements, differences between mean shifts were 0.32 V off, where 0.25 was allowed and predicting no change gives 0.44. That supports a large change's direction, and not its size. The other quantities are unchecked. No measured shift was compared for Ce. No measured shift was compared for W.", "limits": "There is no silicon channel, gate metal or fixed charge, and the layer was put at the interface by hand. The potentials have no explicit long-range electrostatics. PET-MAD's energies favour large dipoles more than r²SCAN's do, so it probably exaggerates differences between layers. The slab's free faces can set its gap. The melt's height is fixed by an assumed volume for each oxide, which the added thickness mostly repeats.", "note": "This is one small glass. Its step scatters from glass to glass by 0.6 to 1.2 V, depending on the layer, so only the mean of many is a prediction. A state's shares are as the DFT code divides it among the atoms, and another division would give other shares.", "zero_of_the_shifts": "The blank only adds HfO₂ to HfO₂, which should shift nothing, yet its vacuum step lies 0.26 ± 0.05 V from that of the stack with no layer, for an unknown cause. So the zero of these shifts is unsure by about that much, and those from the blank were mostly more negative than the measured ones.", "threshold_shift_of_all_cells_V": {"mean": -0.38, "standard_error": 0.066, "cells": 123, "mean_from_the_stack_with_no_layer": -0.108}, "r2SCAN": {"vacuum_step_hafnia_less_silica_eV": -0.862, "slab_gap_eV": 1.297, "highest_filled_state_shares": {"O": 0.95, "Si": 0.0, "Hf": 0.05, "W": 0.0, "Ce": 0.0}, "lowest_empty_state_shares": {"O": 0.03, "Si": 0.0, "Hf": 0.0, "W": 0.0, "Ce": 0.97}, "threshold_shift_V": -0.49, "largest_force_left_eV_per_angstrom": 0.192, "dopants": {"Ce": {"effective_coordination_number": 5.28, "oxygen_bond_angstrom": 2.222, "share_of_its_oxygens_on_Si": 0.15, "share_of_its_oxygens_on_Hf": 0.54}, "W": {"effective_coordination_number": 4.2, "oxygen_bond_angstrom": 1.817, "share_of_its_oxygens_on_Si": 0.0, "share_of_its_oxygens_on_Hf": 0.45}}, "Si_O_Si_bridges": 47, "oxygens_on_one_Si": 2, "O_O_bonds": 0}, "structure_from_the_learned_potentials": {"cell_angstrom": [10.5, 10.5, 30.0], "elements": "O O O O Si O O Si O Si O Si O O O O O Si Si O O Si Si Si O Si O O O Si O O O Si Si O O O Si O Si O O Si O Si O O Si O O O O O Si O O O O O O Si O Si Si O O O Si O O Si O O Hf O O O O O Hf O Hf Hf O O O Hf Hf O Hf Hf O O Hf Hf O O O O O O O O O Hf O O Hf Hf O O O O O O O Hf O O O Hf Hf Hf O Hf Hf O O O Hf O O O Hf O O O Hf O Hf O Hf O O O O O O O W O O W O O O Ce W O Ce O O O O O O W O O W W O O", "tags": "111010101100111010101010011111110101000001110000000000011001110011110001112212122212112122222111111122121221212212112121112111222212211221112122111111111111111111111111111111", "positions_angstrom": [[2.469, 5.846, 11.376], [7.623, 8.251, 9.571], [9.855, 2.215, 11.938], [5.884, 2.443, 5.373], [0.768, 1.614, 11.415], [0.564, 1.267, 5.288], [7.126, 2.256, 11.652], [8.22, 1.629, 8.174], [8.844, 6.094, 9.259], [3.631, 5.367, 10.36], [4.979, 0.571, 7.139], [3.121, 4.092, 7.556], [6.657, 10.146, 11.404], [0.384, 9.271, 9.604], [0.872, 7.918, 11.806], [8.508, 2.124, 5.134], [9.039, 9.106, 11.562], [9.2, 8.319, 5.751], [1.406, 8.251, 8.866], [8.0, 7.351, 5.145], [5.682, 1.117, 9.581], [5.835, 0.018, 8.392], [7.505, 8.784, 11.129], [1.862, 1.843, 8.651], [3.276, 1.653, 5.505], [4.303, 7.835, 8.939], [8.542, 1.395, 9.733], [3.147, 4.951, 8.904], [10.316, 5.521, 11.387], [1.031, 6.507, 11.034], [8.826, 3.756, 10.102], [1.027, 6.774, 9.427], [7.012, 6.582, 7.422], [8.902, 5.258, 10.632], [3.934, 6.487, 6.043], [2.922, 8.54, 9.392], [9.583, 1.3, 7.37], [5.411, 6.386, 5.349], [4.66, 1.943, 6.323], [0.157, 7.94, 5.101], [6.974, 6.236, 5.82], [0.799, 0.056, 11.85], [3.198, 2.015, 9.596], [8.588, 2.424, 10.96], [1.915, 0.639, 7.559], [9.534, 1.0, 5.767], [1.792, 3.168, 7.688], [2.84, 7.321, 5.184], [8.152, 7.243, 8.382], [7.395, 0.229, 7.985], [2.162, 9.77, 5.298], [4.149, 7.168, 7.485], [7.429, 4.682, 5.502], [3.195, 5.057, 6.268], [1.643, 8.293, 5.681], [4.642, 1.534, 11.844], [4.648, 6.646, 10.08], [9.048, 9.944, 5.5], [7.467, 2.858, 7.415], [7.706, 5.332, 11.707], [4.227, 4.028, 11.107], [6.063, 1.112, 11.152], [4.41, 3.12, 7.412], [1.981, 0.748, 5.914], [3.546, 2.487, 11.12], [0.718, 1.723, 9.775], [5.358, 9.043, 8.813], [2.117, 2.401, 11.913], [7.337, 3.072, 5.807], [9.196, 7.953, 7.354], [1.437, 8.235, 7.278], [0.11, 9.234, 11.228], [5.728, 3.394, 14.948], [0.472, 8.732, 21.219], [2.234, 0.596, 24.471], [0.482, 6.995, 24.895], [2.087, 6.319, 19.248], [2.237, 9.843, 22.886], [7.494, 5.976, 21.125], [5.735, 9.85, 22.883], [9.233, 0.597, 24.469], [5.734, 7.323, 23.084], [9.233, 10.207, 20.752], [5.734, 0.6, 24.467], [7.475, 8.726, 21.244], [7.401, 0.763, 20.819], [5.734, 2.073, 23.077], [7.559, 7.394, 19.671], [7.485, 8.437, 23.367], [7.485, 4.554, 24.84], [5.734, 5.849, 24.472], [0.486, 3.182, 23.369], [3.985, 4.554, 24.843], [0.489, 3.436, 21.198], [3.968, 2.322, 19.465], [9.26, 4.837, 20.809], [9.174, 8.833, 19.247], [3.981, 3.452, 21.226], [9.249, 6.289, 19.348], [5.678, 8.054, 16.302], [0.484, 4.552, 24.84], [9.235, 7.318, 23.074], [0.684, 2.699, 17.291], [7.487, 6.997, 24.894], [9.305, 1.069, 19.215], [7.485, 3.187, 23.366], [2.234, 7.315, 23.08], [0.525, 0.768, 20.98], [3.983, 8.435, 23.37], [0.408, 7.438, 19.629], [7.485, 9.805, 24.842], [0.483, 9.802, 24.837], [7.552, 3.444, 21.216], [2.234, 2.066, 23.079], [4.022, 0.806, 20.93], [3.964, 8.758, 21.076], [3.982, 6.995, 24.899], [5.774, 4.832, 20.785], [9.235, 2.068, 23.079], [4.01, 5.944, 20.891], [1.923, 8.919, 19.099], [0.509, 2.262, 19.469], [3.984, 3.186, 23.368], [2.224, 4.879, 20.789], [4.854, 5.727, 14.638], [2.252, 10.197, 20.729], [2.234, 5.846, 24.472], [5.734, 4.601, 22.885], [3.984, 1.746, 24.895], [3.986, 9.804, 24.844], [7.608, 2.305, 19.401], [7.483, 1.747, 24.892], [9.232, 9.846, 22.884], [0.568, 2.033, 14.594], [5.704, 10.122, 20.741], [9.235, 4.595, 22.882], [0.484, 1.744, 24.898], [0.491, 5.971, 21.121], [5.7, 9.951, 17.404], [4.306, 3.096, 17.301], [9.234, 5.848, 24.466], [9.253, 3.546, 19.26], [0.485, 8.432, 23.366], [2.236, 4.594, 22.887], [8.049, 7.303, 17.344], [3.761, 9.384, 17.606], [7.41, 2.425, 17.286], [0.178, 10.409, 16.998], [2.448, 0.678, 16.244], [7.756, 9.98, 17.265], [4.316, 4.48, 16.14], [9.213, 8.73, 15.334], [5.976, 8.796, 19.145], [1.647, 2.285, 15.875], [7.54, 6.438, 14.596], [2.279, 3.541, 19.306], [2.757, 3.714, 15.306], [6.1, 5.923, 12.891], [6.807, 6.677, 16.191], [6.693, 7.751, 12.075], [3.975, 7.338, 19.184], [2.252, 1.039, 19.113], [5.897, 6.248, 19.199], [3.707, 5.77, 17.137], [5.672, 0.616, 15.754], [5.788, 3.386, 19.402], [8.045, 1.755, 14.594], [6.754, 2.077, 15.654], [0.35, 7.988, 17.507], [5.559, 0.843, 18.878], [1.919, 9.462, 17.135], [9.348, 9.105, 16.984], [2.112, 8.486, 15.774], [6.216, 5.117, 16.806]]}, "structure_after_r2SCAN": {"cell_angstrom": [10.5, 10.5, 30.0], "elements": "O O O O Si O O Si O Si O Si O O O O O Si Si O O Si Si Si O Si O O O Si O O O Si Si O O O Si O Si O O Si O Si O O Si O O O O O Si O O O O O O Si O Si Si O O O Si O O Si O O Hf O O O O O Hf O Hf Hf O O O Hf Hf O Hf Hf O O Hf Hf O O O O O O O O O Hf O O Hf Hf O O O O O O O Hf O O O Hf Hf Hf O Hf Hf O O O Hf O O O Hf O O O Hf O Hf O Hf O O O O O O O W O O W O O O Ce W O Ce O O O O O O W O O W W O O", "tags": "111010101100111010101010011111110101000001110000000000011001110011110001112212122212112122222111111122121221212212112121112111222212211221112122111111111111111111111111111111", "positions_angstrom": [[2.514, 5.868, 11.359], [7.679, 8.33, 9.513], [9.869, 2.187, 11.95], [5.884, 2.443, 5.373], [0.795, 1.645, 11.406], [0.564, 1.267, 5.288], [7.139, 2.298, 11.656], [8.22, 1.629, 8.174], [8.823, 6.118, 9.298], [3.669, 5.372, 10.344], [4.979, 0.571, 7.139], [3.121, 4.092, 7.556], [6.723, 10.22, 11.361], [0.437, 9.314, 9.592], [0.932, 7.963, 11.802], [8.508, 2.124, 5.134], [9.109, 9.19, 11.531], [9.2, 8.319, 5.751], [1.43, 8.267, 8.862], [8.0, 7.351, 5.145], [5.688, 1.147, 9.56], [5.835, 0.018, 8.392], [7.591, 8.886, 11.05], [1.862, 1.843, 8.651], [3.276, 1.653, 5.505], [4.321, 7.831, 8.937], [8.534, 1.445, 9.732], [3.138, 4.956, 8.901], [10.359, 5.579, 11.414], [1.082, 6.545, 11.039], [8.885, 3.793, 10.153], [1.029, 6.8, 9.431], [7.012, 6.582, 7.422], [8.947, 5.296, 10.674], [3.934, 6.487, 6.043], [2.944, 8.54, 9.394], [9.583, 1.3, 7.37], [5.411, 6.386, 5.349], [4.66, 1.943, 6.323], [0.157, 7.94, 5.101], [6.974, 6.236, 5.82], [0.884, 0.092, 11.843], [3.202, 1.985, 9.585], [8.61, 2.452, 10.978], [1.915, 0.639, 7.559], [9.534, 1.0, 5.767], [1.792, 3.168, 7.688], [2.84, 7.321, 5.184], [8.152, 7.243, 8.382], [7.395, 0.229, 7.985], [2.162, 9.77, 5.298], [4.149, 7.168, 7.485], [7.429, 4.682, 5.502], [3.195, 5.057, 6.268], [1.643, 8.293, 5.681], [4.652, 1.547, 11.826], [4.685, 6.64, 10.044], [9.048, 9.944, 5.5], [7.467, 2.858, 7.415], [7.782, 5.366, 11.784], [4.243, 4.015, 11.056], [6.078, 1.165, 11.129], [4.41, 3.12, 7.412], [1.981, 0.748, 5.914], [3.557, 2.497, 11.093], [0.712, 1.754, 9.77], [5.372, 9.044, 8.817], [2.132, 2.451, 11.887], [7.337, 3.072, 5.807], [9.196, 7.953, 7.354], [1.437, 8.235, 7.278], [0.185, 9.282, 11.214], [6.254, 4.459, 14.919], [1.064, 9.798, 21.194], [2.839, 1.672, 24.454], [1.087, 8.07, 24.878], [2.682, 7.376, 19.272], [2.842, 10.918, 22.87], [8.092, 7.039, 21.121], [6.34, 10.926, 22.866], [9.838, 1.673, 24.452], [6.34, 8.399, 23.067], [9.825, 11.249, 20.728], [6.339, 1.676, 24.451], [8.087, 9.791, 21.217], [7.991, 1.824, 20.802], [6.339, 3.149, 23.061], [8.157, 8.436, 19.662], [8.09, 9.512, 23.35], [8.09, 5.63, 24.823], [6.339, 6.925, 24.455], [1.091, 4.258, 23.352], [4.59, 5.629, 24.827], [1.089, 4.504, 21.183], [4.556, 3.372, 19.439], [9.86, 5.891, 20.8], [9.77, 9.876, 19.203], [4.582, 4.518, 21.198], [9.854, 7.335, 19.353], [6.254, 9.064, 16.267], [1.089, 5.628, 24.824], [9.84, 8.394, 23.058], [1.144, 3.644, 17.32], [8.092, 8.072, 24.877], [9.889, 2.102, 19.195], [8.09, 4.262, 23.35], [2.839, 8.391, 23.064], [1.121, 1.823, 20.965], [4.588, 9.51, 23.354], [1.007, 8.477, 19.636], [8.09, 10.88, 24.825], [1.088, 10.878, 24.821], [8.144, 4.506, 21.192], [2.839, 3.141, 23.063], [4.626, 1.861, 20.909], [4.566, 9.811, 21.047], [4.587, 8.071, 24.882], [6.379, 5.878, 20.766], [9.84, 3.144, 23.063], [4.619, 7.001, 20.874], [2.527, 9.952, 19.082], [1.093, 3.302, 19.471], [4.589, 4.262, 23.352], [2.82, 5.926, 20.777], [4.876, 6.517, 14.578], [2.853, 11.255, 20.714], [2.839, 6.922, 24.456], [6.339, 5.677, 22.868], [4.589, 2.821, 24.878], [4.591, 10.879, 24.827], [8.203, 3.356, 19.398], [8.088, 2.823, 24.876], [9.837, 10.922, 22.867], [1.004, 2.96, 14.616], [6.306, 11.176, 20.732], [9.84, 5.671, 22.866], [1.089, 2.819, 24.882], [1.088, 7.034, 21.129], [6.272, 11.001, 17.402], [4.848, 4.018, 17.284], [9.839, 6.924, 24.45], [9.841, 4.588, 19.258], [1.09, 9.507, 23.349], [2.842, 5.67, 22.871], [8.678, 8.265, 17.345], [4.362, 10.376, 17.591], [7.997, 3.477, 17.248], [0.75, 11.388, 16.896], [3.001, 1.626, 16.221], [8.321, 10.937, 17.206], [4.711, 5.466, 16.189], [9.77, 9.64, 15.318], [6.571, 9.843, 19.126], [2.082, 3.187, 15.904], [7.881, 7.321, 14.572], [2.862, 4.584, 19.286], [3.154, 4.623, 15.392], [6.412, 6.177, 13.136], [7.378, 7.703, 16.221], [6.784, 7.839, 11.969], [4.578, 8.389, 19.195], [2.845, 2.072, 19.094], [6.511, 7.288, 19.177], [4.115, 6.704, 17.228], [6.258, 1.652, 15.727], [6.383, 4.433, 19.374], [8.561, 2.877, 14.535], [7.298, 3.13, 15.644], [0.956, 9.012, 17.492], [6.162, 1.882, 18.854], [2.508, 10.426, 17.116], [9.927, 10.09, 16.951], [2.768, 9.429, 15.784], [6.588, 6.2, 16.757]]}, "run_times": ["melt and quench of 2 cells with the learned potential PET-MAD, 64 runs (174 atoms): 2,205 to 5,605 s each on 4 vCPUs (AMD EPYC, Intel Xeon).", "r²SCAN relaxation, 128 runs (174 atoms): 479 to 16,549 s each on 16 vCPUs (AMD EPYC, Intel Xeon).", "HSE06 single point, 4 runs (174 atoms): 662 to 1,140 s each on 16 vCPUs (AMD EPYC, Intel Xeon)."]}